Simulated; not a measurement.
{"formula": "PbHg3Br8", "space_group": "C2/m", "property": "orbital make-up of the electronic states", "method": {"name": "r²SCAN+rVV10, with Löwdin's projections of the states", "program": "our DFT code", "known_error": "In our tests on 61 crystals, our DFT code and VASP agreed within 0.05 eV on a centre and 1 point on a share nine times in ten, but another choice of orbitals often changes a share by 10 to 60% of itself, and typically moves a centre by 0.1 eV, or by 0.3 for an early metal's d and 0.7 for a metal's p."}, "notes": ["Our DFT code projects the states on free atoms' orbitals, made orthogonal by Löwdin's method, and our own script averages over energy, so counts and shares are approximate.", "A shell's centre is the mean energy of the middle 80% of its filled states, over all its element's atoms, and its marks are the means around their 10% and 90% points. Its count includes its share of the bonds, so a formally empty shell has one too.", "Energies are from the valence-band top, and states are counted down to −17 eV. A shell may have gaps between its marks, so its centre is a mean and needn't be a level. Weight in a distant band can pull a mark far out, and the centre too.", "The shares of the highest filled and the lowest empty state are means over any states that are degenerate with them. Those within 0.3 eV can differ, since a flatter band nearby can outweigh that state.", "These states are calculated without spin–orbit coupling, which would split Br 4p, Hg 5d and Pb 6p."], "caution": "Some of these results are doubtful; see the notes after them.", "structure": {"cell": {"a": 12.895, "b": 8.744, "c": 8.221, "beta": 124.4}, "sites": [["Pb", "2a", 0, 0, 0], ["Hg", "2b", 0, 0.5, 0], ["Hg", "4f", 0.25, 0.25, 0.5], ["Br", "4i", 0.2633, 0, 0.7837], ["Br", "4i", 0.2775, 0, 0.2898], ["Br", "8j", 0.0054, 0.2421, 0.2698]], "relaxed_in": "r²SCAN+rVV10", "starting_structure": "a calculated one from the Alexandria database"}, "values": {"filled_shells": {"Pb 6s": {"electrons_per_atom": 2.0, "centre_eV": -6.48, "lower_mark_eV": -7.9, "upper_mark_eV": -0.4}, "Pb 6p": {"electrons_per_atom": 1.4, "centre_eV": null, "lower_mark_eV": null, "upper_mark_eV": -1.7}, "Hg 5d": {"electrons_per_atom": 10.0, "centre_eV": -6.04, "lower_mark_eV": -6.6, "upper_mark_eV": -5.0}, "Br 4p": {"electrons_per_atom": 5.5, "centre_eV": -1.97, "lower_mark_eV": -4.3, "upper_mark_eV": -0.7}}, "shares_within_0.3_eV_of_the_valence_band_top_percent": {"Br 4p": 83, "Pb 6s": 14, "Hg 5d": 2, "the rest": 1}, "shares_within_0.3_eV_of_the_conduction_band_bottom_percent": {"Br 4p": 37, "Hg 5d": 2, "the rest": 60}, "shares_of_the_highest_filled_state_percent": {"Br 4p": 82, "Pb 6s": 17, "the rest": 1}, "shares_of_the_lowest_empty_state_percent": {"Br 4p": 36, "Hg 5d": 2, "the rest": 62}}, "ground_state": {"method": "r²SCAN+rVV10", "program": "our DFT code", "energy_above_hull_meV_per_atom": 32, "magnetic_order": "none"}, "notes_on_the_results": {"notes": ["Part of Pb 6p lies far down, among the s bands, which pull its lower mark down to −14.3 eV, and can pull its centre too, which comes out at −4.08 eV, so neither is given as a value.", "The rest of the states lies in shells that aren't named, such as most elements' outer s, or in no orbital, as between the atoms. At the conduction-band bottom it is so large that the named shells are a poor description. Most metals' empty p shells aren't projected on, so their neighbours' counts and shares take in part of that weight.", "The remaining notes are on the crystal's structure and ground state.", "Spin–orbit coupling narrows the gap in r²SCAN+rVV10 little, if at all. In our tests on such compounds of Pb, Bi or Po, that gap was typically 20 to 30% narrower than HSE06's, which may itself be too wide."]}, "run_times": {"this_property": ["Our DFT code, r²SCAN+rVV10 single point with density of states (12 atoms, 4×4×4 k-mesh, 8×8×8 k-mesh for the density of states): 39 s on 16 vCPUs (Intel Xeon)."]}}